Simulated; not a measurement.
{"what": "Modifying a surface, as before an etch: added HF, on a rearranged form of amorphous Si₃N₄ with NH₂ and NH", "coverage": "1 HF molecule in the cell, which is 0.9 per nm²", "series": "The coverage changes, through 1, 2, 4, 6 and 8 in the cell.", "method": "Plane-wave PAW DFT in our DFT code, with a smooth cutoff centred on 570 eV, a Γ-centred 2×2 mesh, a dipole correction, and Gaussian smearing of 0.02 eV, extrapolated to zero. Slabs and gases were relaxed in r²SCAN+rVV10. RPBE, rev-vdW-DF2 and HSE06 are single points on the r²SCAN+rVV10 structures and lattice, and of those only rev-vdW-DF2 has dispersion. The cell keeps the untreated lattice, so a modified layer can be strained. Energies have no zero-point, thermal or spin–orbit terms, and none is a barrier. Each slab's energy had a search for lower electronic states, spin-polarised ones included (a lighter one in HSE06). Each gas is the lowest of a few shapes, in each functional's own lowest spin, which needn't be the measured ground state.", "starting_surface": "H₂₈N₄₆Si₃₁, over 116.4 Å². The slab was cut from a glass that learned NEP potentials quenched from the melt, and that r²SCAN+rVV10 relaxed to zero stress. Its lower part is held, and the cut bonds there are capped with H. The learned PET-MAD-S 1.6 annealed both the glass and the slab's top, and r²SCAN+rVV10 then chose among several forms. This is one patch of 1.2 nm² of one glass, whose sites differ from each other and from other patches'. Its top has tetrahedra that share an edge, which may be unusually reactive. All that, and any count in its name, describes the surface as it was first made. A further search with nothing added, on learned potentials and then in DFT, found a rearranged form, which is the start here. Its energy against the first, in eV a cell, is -2.94 in r²SCAN+rVV10, -3.68 in RPBE and -2.88 in rev-vdW-DF2. Back bonds broken: 8 Si–N. New ones: 6 Si–N. It has 4 more NH and 2 fewer NH₂. Pairs of tetrahedra that share an edge, which may be unusually reactive: 7, against 5 at first. Atoms other than H, N, O, S and halogens that lie over 1.2 Å from the first places that they best match: 5 Si (up to 2.5 Å; 2 lifted, by up to 2.4). Its top, from which heights count, lies 0.6 Å above the first form's. A real surface needn't have this form.", "search": "Basin hopping with short anneals, on the learned potentials PET-MAD-XS and PET-MAD-S (1.6), which have no spin, tried 3,677 structures, with the added atoms on the surface, in its bonds and beneath it. The lowest from a search that began on the surface as it was first made was a start and a candidate too. The lowest structures at a neighbouring coverage (after a further search) and with other added elements were also tried here, first on a learned potential. The surface's own atoms could move, but none was added or lost. A structure didn't count if a molecule had come off (but for a hydride that hydrogen bonds hold), if two like added atoms had bonded, if one lay among the held atoms, or if it stood over 6 Å above the starting top. DFT calculated 17 of them and relaxed 10, with PET-MAD-S choosing the optimiser's steps. The lowest in this cell needn't be the real surface's form, nor one that it can reach.", "known_errors": "This surface's values haven't been checked against measurements. On elemental metals, r²SCAN+rVV10 overbound 14 measured adatoms by a mean 12% of their bonds (0.41 eV), and RPBE erred by 5%. Against nine measured enthalpies of reactions among main-group gases, the bare electronic energies were off by a mean 2% (0.16 eV) in r²SCAN+rVV10, 8% in RPBE, 5% in rev-vdW-DF2 and 2% in HSE06. Against four of tungsten's fluorides, which also lack spin–orbit coupling, r²SCAN+rVV10 overbound by a mean 7% (0.9 eV). Removal energies haven't been checked against measurements, and aren't etch rates. They can jump by several eV between coverages, with how well the hole heals. Of about 1,600 whose remaining atoms another calculation also reached, a fifth were over 10% lower with the rest in its lowest known form. RPBE's removal energies can be far below the others'. In one test each on Si, TiN and HfO₂, relaxing the slabs in RPBE at its own volume raised them by 1, 5 and 19% (up to 0.65 eV), which closed under a fifth of that difference. A second search, twice as hard and from another seed, ended over 0.05 eV a cell above or below the first in 3 of 78 plain overlayers, and in 33 of 76 rebuilt layers. Those 33 differed by a median 3% of the mean reaction energy (0.04 eV), and four by over 10%. On the same structures and one k-point, VASP differed from our DFT code by a mean 0.7% in both 173 reaction energies (0.01 eV) and 100 removal energies (0.03 eV). Lower structures can still have been missed. A rebuilt layer's shift of levels depends on the structure that its search ended in, which all the methods share. In 76 such layers a second search moved it by a mean 22% (0.24 eV) in r²SCAN+rVV10, and by up to 2 eV, with a change of sign. It moved 78 plain overlayers' shifts by a mean 4%, and seven of those by 0.05 to 0.5 eV.", "lowest_structure_in_r²SCAN+rVV10": "Back bonds broken in the cell: 1 (1 of them to the starting surface's bridging OH, NHₓ or F). Added atoms that lie beneath a neighbour, other than H on N, O or a halogen: 0. Still whole: 0 of the 1 HF.", "reaction_energies_eV (negative is downhill)": [{"reaction": "HF(g) → HF(surface, split or whole)", "mean_from_the_starting_surface": {"r²SCAN+rVV10": -2.12, "RPBE": -1.4, "rev-vdW-DF2": -1.8, "HSE06": -1.88}, "methods_on_its_sign": "they agree"}], "taking_off_an_atom": {"about": "The energy to take one atom of the surface into the gas, alone or with ligands from within 5 Å. PET-MAD-S ranked up to 12 unlike atoms that have enough within that reach, mostly with only their own and the nearest others, and DFT relaxed what the easiest of those left behind. That had no further search, so each value is an upper bound on its reaction's energy in this cell. A lone atom was taken from a modified site. Bonds and moves are net changes, since a like atom can drop into the hole. Only these products were tried.", "from_this_surface": [{"leaves_as": "NH₃(g)", "its_unpaired_electrons_in_r²SCAN+rVV10": 0, "energy_eV": {"r²SCAN+rVV10": 2.49, "RPBE": 1.59, "rev-vdW-DF2": 2.26, "HSE06": 2.17}, "methods_on_the_sign": "they agree", "bonds_cut": {"N–H": 1, "Si–N": 1}, "net_bonds_gained_by_the_rest": {"Si–N": 1}, "its_ligands": "It had 2 of its 3 ligands, and took 1 from other atoms.", "atoms_tried": 12, "largest_move_of_the_rest_Å": 1.32, "with_the_rest_in_its_lowest_known_form": {"about": "Another calculation reached a lower structure of the remaining atoms, as the surface with NH₂ replaced by F (1 in the cell). Getting there from this one may take several hops, which weren't calculated.", "energy_eV": {"r²SCAN+rVV10": 1.11, "RPBE": 0.25, "rev-vdW-DF2": 0.85, "HSE06": 0.81}}}]}, "the_modified_layer": {"about": "All in r²SCAN+rVV10, as means over each group. For the surface's own atoms, two numbers are the values before and after the modification. Bonds are judged by distance. A back bond joins two of the starting surface's atoms, other than H and terminal groups, and counts as broken once it's 25% longer or another atom has gone into it. ICOHP (more negative for a stronger covalent bond, and not a bond energy) and the bond order ICOBI come from our DFT code's own, still provisional projection, and compare only between bonds of the same elements. Bader's charges are left out where their basins are in doubt. Löwdin's depend on the projection, and show only trends.", "added_atoms": [{"atoms": "1 F, bonded to 1 Si", "height_over_those_Å": 0.87, "Bader_charge_e": -0.89, "Löwdin_charge_e": -0.48, "F–Si": {"length_Å": 1.59, "ICOHP_eV": -8.7, "ICOBI": 0.63}}, {"atoms": "1 H, bonded to 1 N", "height_over_those_Å": 0.55, "Bader_charge_e": 0.36, "Löwdin_charge_e": 0.32, "H–N": {"length_Å": 1.011, "ICOHP_eV": -8.74, "ICOBI": 0.89}}], "lowest_and_highest_added_atom_over_the_starting_top_Å": [-1.41, -0.32], "mean_distance_to_the_nearest_like_added_atom_Å": {"H": 10.73, "F": 10.73}, "the_surface's_atoms": [{"atoms": "1 N, bonded to 1 H of the added atoms", "rise_Å": 0.81, "Bader_charge_e": [-1.94, -1.55], "change_of_Löwdin_charge_e": 0.04, "back_bonds_an_atom": {"before": 2.0, "kept": 1.0, "broken": 1.0}, "kept_back_bonds": {"to": "Si", "length_Å": [1.784, 1.728], "ICOHP_eV": [-7.76, -8.36], "ICOBI": [0.802, 0.83]}}, {"atoms": "1 Si, bonded to 1 F of the added atoms", "rise_Å": 0.06, "Bader_charge_e": [3.2, 3.26], "change_of_Löwdin_charge_e": 0.16, "back_bonds_an_atom": {"before": 4.0, "kept": 3.0, "broken": 1.0}, "kept_back_bonds": {"to": "N", "length_Å": [1.743, 1.713], "ICOHP_eV": [-7.96, -8.39], "ICOBI": [0.795, 0.821]}}], "broken_back_bonds_in_the_cell": 1}, "levels_eV": {"about": "The edges are the highest filled and lowest empty levels on the mesh, from the vacuum over the top face. The whole slab's are often states of its untreated back, so the upper half's take only levels with a third or more of their weight above about the starting slab's middle, and can jump by 1 eV or more as a level crosses that share. They are a thin slab's, which may be surface states, and aren't the bulk's ionisation energy or electron affinity.", "edges": {"r²SCAN+rVV10": {"before": {"whole_slab": [-4.54, -0.8], "upper_half": [-4.82, -0.8]}, "after": {"whole_slab": [-4.71, -0.84], "upper_half": [-4.98, -0.84]}}, "HSE06": {"before": {"whole_slab": [-5.15, -0.81], "upper_half": [-5.43, -0.81]}, "after": {"whole_slab": [-5.33, -0.86], "upper_half": [-5.62, -0.86]}}}, "rise_of_the_vacuum_level_over_the_held_atoms'_potential": {"r²SCAN+rVV10": 0.21, "RPBE": 0.2, "rev-vdW-DF2": 0.2, "HSE06": 0.22}}, "other_structures": {"others_that_r²SCAN+rVV10_relaxed_to_within_0.01_to_0.2_eV_a_cell": 3, "some_with_other_sites_or_bonds (which needn't be the next lowest)": [{"r²SCAN+rVV10_energy_above_this_one_eV_a_cell": 0.4, "added_atoms": "1 F bonded to 1 Si; 1 H bonded to 1 N. Broken bonds of the surface's own: 2. New ones: 1."}, {"r²SCAN+rVV10_energy_above_this_one_eV_a_cell": 0.49, "added_atoms": "1 F bonded to 1 Si; 1 H bonded to 1 N. Broken bonds of the surface's own: 0."}]}, "structure": {"about": "Relaxed in r²SCAN+rVV10, in Cartesian Å, and without its 64 deepest atoms.", "cell": [[10.728, 0.0, 0.0], [0.593, 10.854, 0.0], [0.0, 0.0, 29.0]], "added": ["H 8.41 8.77 11.80", "F 5.72 10.76 10.71"], "others": ["H 7.18 9.88 11.84", "H 1.02 1.30 11.67", "H 10.30 10.58 11.56", "N 0.92 2.21 11.26", "N 7.82 9.37 11.25", "H 4.36 2.54 11.24", "H 10.69 2.35 10.96", "H 1.69 5.18 10.88", "N 3.61 2.01 10.83", "H 8.42 2.85 10.77", "N 9.45 0.06 10.64", "H 2.84 10.25 10.56", "Si 2.19 2.84 10.31", "N 2.06 4.54 10.19", "H 10.26 0.17 10.05", "H 5.83 8.49 9.96", "Si 8.65 10.15 9.95", "Si 4.04 0.67 9.85", "N 8.41 3.20 9.82", "H 7.73 3.94 9.74", "N 3.26 10.53 9.68", "H 8.92 5.88 9.54", "N 6.06 8.11 9.05", "N 7.31 0.56 9.04", "H 10.08 4.19 8.92", "N 8.96 8.86 8.86", "N 8.59 6.18 8.63", "Si 8.25 1.96 8.61", "Si 7.71 7.68 8.56", "N 2.14 2.73 8.55", "Si 1.64 4.44 8.51", "Si 2.54 9.81 8.30", "N 4.61 1.09 8.28", "N 10.70 4.63 8.23", "N 0.85 10.07 8.18", "N 3.11 8.13 8.16", "N 9.76 1.66 7.91", "H 10.38 2.47 7.86", "Si 4.83 7.84 7.80", "Si 10.33 8.96 7.77", "H 5.50 3.62 7.76"]}, "run_times": ["r²SCAN+rVV10 relaxation of the starting surface in our DFT code, with other functionals' single points, 2 runs (105 atoms): 274 to 1,083 s each on 16 vCPUs (AMD EPYC).", "r²SCAN+rVV10 relaxations of a gas in our DFT code, with other functionals' single points, 2 runs (2 to 4 atoms): 56 to 1,851 s each on 8 vCPUs (AMD EPYC).", "r²SCAN+rVV10 relaxations with the treatment undone, in our DFT code (105 atoms): 193 s on 16 vCPUs (AMD EPYC 9755).", "HSE06 single points in our DFT code, from r²SCAN+rVV10's states, 2 runs (105 to 107 atoms): 25 to 39 s each on one H100.", "basin hopping on the learned potentials PET-MAD-XS and PET-MAD-S (1.6), 5 runs (107 atoms): 1,216 to 2,030 s each on 16 vCPUs (AMD EPYC, Intel Xeon).", "r²SCAN+rVV10 relaxations of a coverage's candidates in our DFT code, with other functionals' single points, 2 runs (107 atoms): 479 to 2,329 s each on 16 vCPUs (AMD EPYC 9755, Intel Xeon 6975P-C).", "relaxations with a learned potential, and not DFT, 7 runs (107 atoms): 1 to 3 s each on one shared H100.", "r²SCAN+rVV10 relaxations of the surfaces that products leave behind, in our DFT code, with other functionals' single points (103 atoms): 547 s on 16 vCPUs (Intel Xeon 6975P-C)."]}